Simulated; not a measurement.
{"formula": "PbP7", "space_group": "P2_1/c", "property": "elastic stiffness", "method": {"name": "r²SCAN, from the stresses under strains of about 1% with the atoms relaxed, at 0 K", "program": "dft", "known_error": "In our tests of r²SCAN on semiconductors and insulators without moments, the bulk modulus was typically 6% from the measured one (167 crystals), and the shear modulus 4%, mostly too high (57)."}, "notes": ["The constants are the independent ones, in Voigt's notation, with x along a and y in the plane of a and b.", "The first three moduli are a polycrystal's, as Hill's means of Reuss's and Voigt's bounds, and they give the sound speeds and the Debye temperature. The hydrostatic bulk modulus is a single crystal's, in the limit of zero pressure. The minimum conductivity is Cahill's estimate of what vibrations alone would carry in the same solid fully disordered, at high temperature, and isn't the crystal's.", "An elastically stable crystal can still have unstable vibrations.", "The values leave out spin–orbit coupling.", "The remaining notes are on the crystal's structure and ground state.", "With spin–orbit coupling a gap in r²SCAN is usually too narrow, so it needn't be nearer the real one than the gap without."], "caution": "The crystal's structure or ground state is in some doubt; see the notes after the results.", "values": {"bulk_modulus_GPa": 33.5, "shear_modulus_GPa": 23.2, "young_modulus_GPa": 56.6, "poisson_ratio": 0.22, "elastically_stable": true, "elastic_constants_GPa": {"C11": 150, "C12": 7.8, "C13": 10.4, "C22": 54.1, "C23": 16.1, "C33": 55.1, "C44": 18.4, "C55": 22.4, "C66": 15.0, "C15": -0.2, "C25": 4.2, "C35": 5.2, "C46": 3.5}, "density_g_per_cm3": 3.91, "hydrostatic_bulk_modulus_GPa": 30.6, "bulk_modulus_bounds_GPa": [30.6, 36.5], "shear_modulus_bounds_GPa": [20.3, 26.2], "universal_anisotropy_index": 1.6, "bulk_over_shear_modulus": 1.44, "young_moduli_along_x_y_z_GPa": [148, 48.9, 49.1], "linear_compressibilities_along_x_y_z_per_TPa": [4.97, 14.2, 13.6], "longitudinal_sound_speed_km_per_s": 4.06, "transverse_sound_speed_km_per_s": 2.44, "mean_sound_speed_km_per_s": 2.7, "debye_temperature_K": 284, "minimum_lattice_thermal_conductivity_W_per_m_K": 0.62}, "structure": {"cell": {"a": 9.772, "b": 6.874, "c": 12.757, "beta": 122.73}, "sites": [["Pb", "4e", 0.1979, 0.0182, 0.4368], ["P", "4e", 0.0397, 0.098, 0.8213], ["P", "4e", 0.0507, 0.0857, 0.0868], ["P", "4e", 0.2648, 0.571, 0.4032], ["P", "4e", 0.2954, 0.5499, 0.6882], ["P", "4e", 0.3616, 0.0694, 0.8002], ["P", "4e", 0.4004, 0.0845, 0.0878], ["P", "4e", 0.4134, 0.1215, 0.361]], "relaxed_in": "r²SCAN", "starting_structure": "a calculated one from the Materials Project"}, "ground_state": {"method": "r²SCAN", "program": "dft", "energy_above_hull_meV_per_atom": 0, "magnetic_order": "none"}, "notes_on_the_results": {"notes": ["The remaining notes are on the crystal's structure and ground state.", "Another structure of this formula, one built by analogy in space group P1, is large and not calculated here, and lies about 8 meV per atom below the crystal by learned potentials' estimate. That is too little for an estimate to count, so the energy above the hull may be too low. The estimate rests on a structure that a learned potential relaxed, and DFT didn't.", "Spin–orbit coupling narrows the gap in r²SCAN little, if at all. In our tests on such compounds of Pb, Bi or Po, that gap was typically 20 to 30% narrower than HSE06's, which may itself be too wide."]}, "run_times": {"this_property": ["r²SCAN relaxation in a fixed cell for the elastic constants, 9 runs (32 atoms, 32 k-points): from 17 s (6 steps) to 48 s (7 steps) on 16 vCPUs (AMD EPYC), summing to 5.1 min."]}}